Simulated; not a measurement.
{"formula": "Ba2MnZrS6", "space_group": "P2_1/c", "property": "electric field gradients and quadrupole couplings", "method": {"name": "r²SCAN", "program": "dft", "known_error": "In our tests on 74 crystals, none a known magnet or with a U, 83 quadrupole couplings lay typically 10% from the measured ones, but small ones can be far off, and in four salts with nearly degenerate d orbitals Fe's Mössbauer splittings were mostly 1.6 to 3 times too large."}, "notes": ["The gradients are those of the magnetic state, whose order, uneven filling of the orbitals or slight distortion can give a site a gradient or an asymmetry that the structure's symmetry forbids.", "The remaining notes are on the crystal's structure and ground state.", "r²SCAN can give a metal moments that are too large, or that the real one lacks, and can choose the wrong order."], "caution": "Some of these results are doubtful; see the notes after them.", "values": {"sites": null}, "structure": {"cell": {"a": 6.925, "b": 6.852, "c": 11.93, "beta": 125.35}, "sites": [["Ba", "4e", 0.2451, 0.0267, 0.7491], ["Mn", "2a", 0, 0, 0], ["Zr", "2d", 0.5, 0, 0.5], ["S", "4e", 0.1903, 0.2312, 0.4747], ["S", "4e", 0.2405, 0.7162, 0.4733], ["S", "4e", 0.2917, 0.5032, 0.7418]], "relaxed_in": "r²SCAN", "starting_structure": "a calculated one from the Alexandria database"}, "ground_state": {"method": "r²SCAN", "program": "dft", "energy_above_hull_meV_per_atom": 93, "magnetic_order": "antiferromagnetic"}, "notes_on_the_results": {"notes": ["The gradients are for atoms at rest. Vzz is the tensor's principal value of largest size, in 10²¹ V/m², and η its asymmetry. C_Q is the size of eQVzz/h, for ⁵⁵Mn, which has spin 5/2 and Q = +330 mb (Stone, IAEA, INDC(NDS)-0833, 2021). A site's number counts its element's sites in the structure's order. None is given as a value, since a gradient at Mn didn't settle.", "The gradient at Mn didn't settle, since its Vzz of about +0.13 changes by 0.05 on a coarser mesh of k-points.", "Vzz at other sites: Ba −3.42 (with η = 0.99, so of unsure sign), Zr +0.45, S1 +9.03, S2 +8.99, S3 +8.94.", "At another element's site that isn't called unsure, a coarser mesh of k-points may change the gradient by up to a quarter, or by 0.04 × 10²¹ V/m² where it is small.", "The remaining notes are on the crystal's structure and ground state.", "The ground state's bands, in r²SCAN, touch or overlap only slightly, and that functional can close a real gap."]}, "run_times": {"this_property": ["r²SCAN single point with electric field gradients, 2 runs (40 atoms, spin-polarised): 92 s (54 k-points) and 2.6 min (108 k-points) on 16 vCPUs (AMD EPYC)."]}}